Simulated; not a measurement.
{"material": "amorphous SiO₂/largely crystalline HfO₂ with an oxide layer of 75% Nb and 25% Ac", "family": "dipole layers between amorphous silica and largely crystalline hafnia", "design": {"dopant": "Ac", "codopant": "Nb", "share": 75}, "added_cations_1e14_per_cm2": {"Ac": 1.81, "Nb": 5.44}, "method": "Learned potentials made this structure. NEP89 quenched the two films, and PET-MAD relaxed them, and then, with every mass set to 25 u, melted the middle of the stack at 5000 K, held it at 3200 K for 4.5 ps, cooled it to 1400 K in 9 ps and then to 100 K, and relaxed it. r²SCAN at 500 eV (PAW, Γ point, dipole correction) then relaxed it for up to 12 steps, towards 0.12 eV/Å. Atoms tagged 0 stayed where the potentials put them, and those tagged 2 moved as one body. The undoped stacks' and crystalline oxides' values were calculated beforehand in the DFT code, with the same PAW files. A threshold shift is the vacuum step of a blank, which is the same stack with a layer of HfO₂, less this stack's.", "check_against_measurements": "This method missed its check: for six elements, differences between mean shifts were 0.32 V off, where 0.25 was allowed and predicting no change gives 0.44. That supports a large change's direction, and not its size. The other quantities are unchecked. No measured shift was compared for Ac. No measured shift was compared for Nb.", "limits": "There is no silicon channel, gate metal or fixed charge, and the layer was put at the interface by hand. The potentials have no explicit long-range electrostatics. PET-MAD's energies favour large dipoles more than r²SCAN's do, so it probably exaggerates differences between layers. The slab's free faces can set its gap. The melt's height is fixed by an assumed volume for each oxide, which the added thickness mostly repeats.", "note": "This is one small glass. Its step scatters from glass to glass by 0.6 to 1.2 V, depending on the layer, so only the mean of many is a prediction. A state's shares are as the DFT code divides it among the atoms, and another division would give other shares.", "zero_of_the_shifts": "The blank only adds HfO₂ to HfO₂, which should shift nothing, yet its vacuum step lies 0.26 ± 0.05 V from that of the stack with no layer, for an unknown cause. So the zero of these shifts is unsure by about that much, and those from the blank were mostly more negative than the measured ones. This layer's mean shift is negative from the blank and positive from the stack with no layer, so the calculation doesn't show which way it moves a threshold.", "threshold_shift_of_all_cells_V": {"mean": -0.181, "standard_error": 0.074, "cells": 128, "mean_from_the_stack_with_no_layer": 0.084}, "r2SCAN": {"vacuum_step_hafnia_less_silica_eV": -1.317, "slab_gap_eV": 3.391, "highest_filled_state_shares": {"Si": 0.0, "O": 0.94, "Hf": 0.06, "Nb": 0.0, "Ac": 0.0}, "lowest_empty_state_shares": {"Si": 0.0, "O": 0.31, "Hf": 0.02, "Nb": 0.66, "Ac": 0.0}, "threshold_shift_V": 0.157, "largest_force_left_eV_per_angstrom": 0.189, "dopants": {"Ac": {"effective_coordination_number": 5.98, "oxygen_bond_angstrom": 2.561, "share_of_its_oxygens_on_Si": 0.23, "share_of_its_oxygens_on_Hf": 0.62}, "Nb": {"effective_coordination_number": 4.51, "oxygen_bond_angstrom": 1.91, "share_of_its_oxygens_on_Si": 0.3, "share_of_its_oxygens_on_Hf": 0.43}}, "Si_O_Si_bridges": 44, "oxygens_on_one_Si": 8, "O_O_bonds": 0}, "structure_from_the_learned_potentials": {"cell_angstrom": [10.5, 10.5, 30.0], "elements": "Si Si O O Si O Si O Si Si O O O O O O Si O O Si O O Si O O O O O Si O O O O Si O O Si Si O O Si O Si Si O O Si Si O O O O O O Si O O O O O O O Si O O Si O Si Si O O Si O O O O O O Hf O Hf O O O Hf O O O O O O O Hf O O Hf O O O Hf O Hf Hf Hf Hf O Hf O Hf Hf O Hf O O O O O Hf O O Hf Hf O O Hf Hf O O O O O O O O O Hf Hf O O O Hf O Hf Hf Nb Ac O O Nb Nb O O Ac O O O O Nb O O O O O O Nb O Nb O O O", "tags": "01010000111000011101111001001111111001100001110001010110001110011110111022211112211121111122122211112122122121122121211221212111121112221121111211111111111111111111111111", "positions_angstrom": [[4.026, 0.804, 6.106], [8.422, 5.863, 11.534], [7.85, 9.579, 5.26], [8.16, 6.043, 9.937], [6.425, 9.243, 6.018], [7.815, 1.216, 8.474], [9.622, 6.257, 5.935], [5.628, 2.714, 8.753], [4.516, 7.852, 11.516], [1.666, 1.991, 11.084], [3.932, 6.875, 10.347], [0.784, 2.546, 5.415], [5.471, 4.987, 5.466], [0.204, 5.222, 5.235], [9.85, 6.064, 7.554], [3.31, 8.924, 11.672], [7.262, 2.613, 8.969], [1.965, 9.8, 9.453], [6.724, 6.075, 7.527], [7.223, 5.324, 8.822], [9.156, 4.441, 11.922], [3.448, 4.33, 10.036], [9.52, 3.428, 10.69], [9.876, 7.841, 5.588], [8.093, 5.905, 5.426], [5.961, 8.515, 11.142], [2.8, 4.302, 5.354], [1.184, 4.244, 7.428], [5.72, 5.747, 13.336], [7.334, 2.186, 13.603], [1.6, 6.128, 9.236], [2.144, 1.862, 9.496], [2.818, 4.775, 14.494], [4.719, 4.07, 9.051], [5.874, 5.024, 9.67], [3.598, 0.368, 7.64], [8.024, 10.09, 8.384], [2.74, 5.773, 10.362], [2.16, 7.643, 14.475], [4.524, 2.376, 5.95], [1.084, 0.961, 5.718], [5.212, 10.276, 5.634], [9.383, 9.387, 5.83], [7.252, 9.505, 11.187], [8.315, 7.49, 16.056], [1.889, 0.553, 11.758], [1.238, 4.073, 5.816], [2.177, 0.593, 8.428], [4.113, 4.438, 7.607], [6.751, 0.533, 11.376], [6.049, 7.687, 5.619], [5.146, 8.769, 18.423], [2.629, 0.649, 5.238], [8.106, 9.409, 9.819], [6.384, 1.13, 12.842], [6.734, 9.429, 7.62], [9.28, 9.691, 7.435], [1.032, 0.646, 7.306], [7.81, 3.932, 8.181], [10.229, 4.321, 9.546], [8.393, 9.217, 12.299], [10.432, 10.447, 5.137], [4.257, 4.004, 6.05], [8.039, 2.823, 10.393], [6.254, 5.624, 14.84], [9.803, 8.447, 12.482], [0.063, 2.296, 11.123], [0.467, 5.274, 8.448], [1.95, 9.6, 11.084], [4.751, 7.0, 12.893], [0.603, 8.841, 11.597], [6.55, 6.152, 5.933], [5.496, 9.786, 24.051], [7.962, 8.367, 22.709], [2.947, 9.91, 24.164], [7.8, 4.511, 18.863], [3.031, 4.935, 18.444], [0.206, 4.905, 22.024], [0.59, 3.026, 17.594], [10.47, 9.937, 24.207], [9.798, 1.363, 23.854], [1.552, 6.329, 16.704], [0.167, 8.185, 22.114], [0.04, 5.393, 14.151], [9.565, 4.7, 23.722], [7.984, 10.14, 20.739], [9.824, 3.378, 16.266], [8.083, 6.493, 20.971], [5.168, 3.236, 19.875], [5.468, 4.464, 17.36], [3.058, 6.567, 24.092], [7.986, 4.515, 22.538], [3.979, 1.361, 19.977], [0.562, 3.026, 24.001], [8.431, 6.392, 24.182], [6.718, 9.971, 22.481], [5.363, 1.23, 18.461], [0.166, 1.283, 18.475], [5.314, 5.064, 22.027], [1.416, 6.226, 18.761], [5.526, 1.311, 22.246], [4.162, 8.325, 20.09], [4.201, 8.249, 23.603], [1.891, 3.022, 22.475], [3.689, 4.662, 16.505], [2.714, 8.276, 22.188], [1.603, 9.973, 22.558], [4.931, 4.37, 12.942], [4.253, 1.063, 23.855], [9.417, 1.086, 20.108], [10.144, 6.756, 19.563], [9.623, 8.042, 23.759], [0.371, 6.452, 24.063], [5.275, 10.131, 20.532], [2.792, 4.814, 22.248], [2.583, 9.856, 16.463], [5.779, 1.753, 24.863], [3.97, 4.804, 20.327], [2.633, 10.058, 20.271], [8.649, 2.972, 24.563], [6.927, 6.341, 22.665], [9.185, 4.839, 20.261], [8.037, 0.882, 23.133], [0.306, 4.444, 18.936], [4.321, 4.95, 23.757], [6.536, 2.994, 18.328], [4.431, 3.012, 15.375], [10.442, 9.691, 19.859], [5.026, 0.544, 15.935], [3.477, 3.027, 23.926], [0.202, 1.045, 22.1], [5.388, 8.112, 21.911], [2.397, 6.449, 20.498], [5.55, 6.779, 24.039], [2.731, 1.158, 22.334], [1.684, 6.477, 22.494], [6.645, 10.138, 18.931], [7.78, 8.358, 18.926], [6.009, 4.306, 24.543], [2.705, 2.95, 20.55], [1.485, 10.046, 18.509], [2.381, 8.108, 18.429], [9.043, 8.242, 20.394], [6.838, 2.82, 23.624], [9.343, 8.947, 15.766], [6.458, 6.764, 17.609], [2.67, 1.47, 14.503], [2.81, 1.115, 18.248], [1.637, 5.966, 13.694], [2.606, 7.889, 16.321], [2.364, 3.066, 16.696], [7.077, 5.87, 12.404], [8.303, 4.088, 14.694], [10.132, 8.488, 14.07], [1.996, 5.825, 11.816], [4.941, 6.483, 19.7], [4.14, 6.866, 16.379], [3.749, 2.943, 13.531], [6.391, 10.39, 13.894], [4.864, 1.704, 12.704], [7.273, 9.912, 16.91], [9.336, 2.911, 20.771], [2.413, 3.007, 12.108], [7.104, 2.396, 16.358], [7.027, 0.686, 15.56], [9.501, 6.937, 12.004], [3.394, 1.261, 16.192], [8.868, 0.209, 15.16], [7.856, 1.432, 18.917], [0.191, 9.016, 17.028]]}, "structure_after_r2SCAN": {"cell_angstrom": [10.5, 10.5, 30.0], "elements": "Si Si O O Si O Si O Si Si O O O O O O Si O O Si O O Si O O O O O Si O O O O Si O O Si Si O O Si O Si Si O O Si Si O O O O O O Si O O O O O O O Si O O Si O Si Si O O Si O O O O O O Hf O Hf O O O Hf O O O O O O O Hf O O Hf O O O Hf O Hf Hf Hf Hf O Hf O Hf Hf O Hf O O O O O Hf O O Hf Hf O O Hf Hf O O O O O O O O O Hf Hf O O O Hf O Hf Hf Nb Ac O O Nb Nb O O Ac O O O O Nb O O O O O O Nb O Nb O O O", "tags": "01010000111000011101111001001111111001100001110001010110001110011110111022211112211121111122122211112122122121122121211221212111121112221121111211111111111111111111111111", "positions_angstrom": [[4.026, 0.804, 6.106], [8.449, 5.904, 11.584], [7.85, 9.579, 5.26], [8.132, 6.054, 9.986], [6.425, 9.243, 6.018], [7.815, 1.216, 8.474], [9.622, 6.257, 5.935], [5.628, 2.714, 8.753], [4.49, 7.942, 11.45], [1.608, 2.029, 11.015], [3.948, 6.941, 10.278], [0.784, 2.546, 5.415], [5.471, 4.987, 5.466], [0.204, 5.222, 5.235], [9.85, 6.064, 7.554], [3.242, 8.952, 11.65], [7.26, 2.621, 8.958], [1.94, 9.813, 9.444], [6.724, 6.075, 7.527], [7.227, 5.338, 8.836], [9.149, 4.459, 11.934], [3.446, 4.374, 9.999], [9.492, 3.463, 10.689], [9.876, 7.841, 5.588], [8.093, 5.905, 5.426], [5.886, 8.668, 11.031], [2.8, 4.302, 5.354], [1.184, 4.244, 7.428], [5.698, 5.839, 13.282], [7.315, 2.267, 13.523], [1.629, 6.172, 9.127], [2.121, 1.893, 9.444], [2.804, 4.794, 14.251], [4.727, 4.072, 9.045], [5.874, 5.028, 9.668], [3.598, 0.368, 7.64], [8.024, 10.09, 8.384], [2.762, 5.834, 10.256], [2.128, 7.662, 14.246], [4.524, 2.376, 5.95], [1.084, 0.961, 5.718], [5.212, 10.276, 5.634], [9.383, 9.387, 5.83], [7.252, 9.538, 11.129], [8.299, 7.366, 15.916], [1.869, 0.616, 11.709], [1.238, 4.073, 5.816], [2.177, 0.593, 8.428], [4.113, 4.438, 7.607], [6.925, 0.618, 11.231], [6.049, 7.687, 5.619], [4.992, 8.764, 18.138], [2.629, 0.649, 5.238], [8.148, 9.369, 9.794], [6.389, 1.316, 12.589], [6.734, 9.429, 7.62], [9.28, 9.691, 7.435], [1.032, 0.646, 7.306], [7.813, 3.946, 8.176], [10.242, 4.37, 9.577], [8.288, 9.154, 12.3], [10.432, 10.447, 5.137], [4.257, 4.004, 6.05], [8.002, 2.888, 10.386], [5.961, 5.633, 14.848], [9.756, 8.496, 12.508], [-0.006, 2.273, 11.052], [0.467, 5.274, 8.448], [1.894, 9.649, 11.078], [4.796, 7.136, 12.831], [0.527, 8.952, 11.607], [6.55, 6.152, 5.933], [5.219, 9.762, 23.784], [7.685, 8.343, 22.441], [2.67, 9.886, 23.897], [7.674, 4.504, 18.586], [2.626, 4.747, 18.038], [-0.049, 4.879, 21.782], [1.062, 3.02, 17.748], [10.193, 9.914, 23.94], [9.521, 1.34, 23.587], [1.089, 6.681, 16.489], [-0.096, 8.126, 21.872], [0.03, 5.403, 14.076], [9.288, 4.677, 23.454], [7.808, 10.107, 20.508], [10.273, 3.336, 16.373], [7.896, 6.483, 20.743], [4.984, 3.228, 19.702], [5.337, 4.357, 17.244], [2.781, 6.544, 23.825], [7.709, 4.491, 22.27], [3.861, 1.344, 19.795], [0.285, 3.002, 23.734], [8.154, 6.369, 23.915], [6.441, 9.948, 22.214], [5.221, 1.21, 18.32], [0.136, 1.387, 18.546], [5.026, 5.046, 21.752], [1.163, 6.248, 18.504], [5.249, 1.287, 21.978], [3.97, 8.307, 19.767], [3.924, 8.226, 23.335], [1.614, 2.998, 22.208], [3.756, 4.557, 16.151], [2.437, 8.253, 21.921], [1.326, 9.949, 22.291], [4.914, 4.557, 12.654], [3.976, 1.04, 23.588], [9.234, 1.092, 19.939], [9.941, 6.793, 19.302], [9.346, 8.018, 23.492], [0.094, 6.429, 23.796], [5.195, 10.05, 20.302], [2.515, 4.791, 21.98], [2.389, 9.893, 16.233], [5.502, 1.73, 24.596], [3.725, 4.776, 20.045], [2.577, 10.062, 20.032], [8.372, 2.949, 24.296], [6.65, 6.318, 22.398], [9.003, 4.812, 20.033], [7.76, 0.859, 22.866], [0.185, 4.452, 18.905], [4.044, 4.927, 23.489], [6.432, 2.947, 18.183], [4.575, 3.035, 14.944], [10.347, 9.698, 19.805], [5.005, 0.513, 15.884], [3.2, 3.004, 23.658], [-0.032, 1.073, 21.867], [5.101, 8.035, 21.65], [2.182, 6.403, 20.219], [5.273, 6.756, 23.772], [2.454, 1.135, 22.066], [1.408, 6.453, 22.227], [6.527, 10.098, 18.661], [7.637, 8.35, 18.66], [5.732, 4.282, 24.276], [2.459, 2.926, 20.25], [1.301, 10.117, 18.373], [2.232, 8.152, 18.244], [8.845, 8.236, 20.174], [6.562, 2.796, 23.356], [9.059, 9.009, 15.75], [6.3, 6.733, 17.318], [2.897, 1.368, 14.087], [2.602, 1.219, 18.046], [1.596, 5.993, 13.516], [2.428, 7.907, 16.134], [2.539, 2.925, 16.299], [7.167, 5.991, 12.547], [8.59, 4.067, 14.876], [10.031, 8.576, 14.094], [1.953, 5.888, 11.663], [4.658, 6.416, 19.351], [3.848, 6.73, 16.277], [3.846, 3.052, 13.196], [6.101, 10.606, 13.641], [4.966, 1.981, 12.146], [7.254, 9.861, 16.592], [9.008, 2.895, 20.631], [2.302, 3.111, 11.992], [7.121, 2.438, 16.232], [6.935, 0.803, 15.261], [9.575, 6.966, 11.99], [3.309, 1.136, 15.841], [8.68, 0.246, 14.836], [7.738, 1.354, 18.654], [-0.135, 9.298, 17.008]]}, "run_times": ["melt and quench of 2 cells with the learned potential PET-MAD, 64 runs (170 atoms): 3,037 to 6,193 s each on 4 vCPUs (AMD EPYC, Intel Xeon).", "r²SCAN relaxation, 128 runs (170 atoms): 350 to 2,711 s each on 16 vCPUs (AMD EPYC, Intel Xeon).", "HSE06 single point, 4 runs (170 atoms): 1,071 to 3,193 s each on 16 vCPUs (AMD EPYC, Intel Xeon)."]}